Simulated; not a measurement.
{"formula": "Na2PmHoS4", "space_group": "P2/m", "property": "effective masses", "method": {"name": "r²SCAN without spin–orbit coupling or phonons, as the bare bands' conductivity masses, averaged over each edge's carriers at 300 K", "program": "Our DFT code and BoltzTraP2 26.3.1", "known_error": "We have no test with 4f electrons in the core, and in our tests against HSE06 with spin–orbit coupling, r²SCAN's mean masses were 8% off for the electrons of 12 semiconductors and 13% off for the holes of nine, which were mostly too light."}, "notes": ["A carrier's mass is the harmonic mean over directions.", "The distance to the next band is the least at one k-point, among the states within 0.1 eV of the edge.", "Real 4f levels, which are left out, can lie within the gap, and then take the place of a band edge.", "Coordinates of k are in the reciprocal axes of the conventional cell.", "The remaining notes are on the crystal's structure and ground state.", "Pm and Ho are calculated as trivalent, with their 4f electrons held in the core, so those moments and levels are left out. Their PAW files are pslibrary's, regenerated with an added f projector that was set by agreement with VASP.", "The gap in r²SCAN is usually too narrow, but the 4f levels that are left out, above all Pr's and Tb's, can really lie inside a wide gap, and make the real one narrower still."], "values": {"electron_mass_mₑ": 0.58, "electron_masses_by_direction_mₑ": {"along b": 0.51, "along a": 0.53, "normal to the ab plane": 0.78}, "electron_density_of_states_mass_mₑ": 0.95, "effective_density_of_conduction_states_at_300_K_per_cm3": 2.3e+19, "conduction_bottom_at": "zone-boundary point k = (0.5, 0.5, −0.5)", "distance_to_the_next_conduction_band_eV": 0.04, "hole_mass_mₑ": 1.2, "hole_masses_by_direction_mₑ": {"along a": 1.0, "along b": 1.0, "normal to the ab plane": 1.7}, "hole_density_of_states_mass_mₑ": 2.4, "effective_density_of_valence_states_at_300_K_per_cm3": 9.1e+19, "valence_top_at": "Γ", "distance_to_the_next_valence_band_eV": 0.0}, "structure": {"cell": {"a": 6.968, "b": 4.021, "c": 7.024, "beta": 109.3}, "sites": [["Na", "1a", 0, 0, 0], ["Na", "1e", 0.5, 0.5, 0], ["Pm", "1f", 0, 0.5, 0.5], ["Ho", "1g", 0.5, 0, 0.5], ["S", "2m", 0.2518, 0, 0.7323], ["S", "2n", 0.2643, 0.5, 0.2714]], "relaxed_in": "r²SCAN", "starting_structure": "a calculated one from the Alexandria database"}, "ground_state": {"method": "r²SCAN", "program": "our DFT code", "energy_above_hull_meV_per_atom": 5, "magnetic_order_without_4f_moments": "none"}, "notes_on_the_results": {"notes": ["Two bands meet at the valence top, to within 5 meV."]}, "run_times": {"this_property": ["Our DFT code, r²SCAN single point with band energies (8 atoms, 54 k-points, bands at 78 k-points): 12 s on 4 vCPUs (Intel Xeon).", "Our DFT code, r²SCAN single point with band energies, 4 runs (8 atoms, 54 k-points): from 6 s (bands at 262 k-points) to 26 s (bands at 320 k-points) on 16 vCPUs (Intel Xeon), summing to 54 s.", "BoltzTraP2, band interpolation and Boltzmann transport (8 atoms, 5 bands, 598 irreducible k-points): 5 s on 4 vCPUs (AMD EPYC).", "Together these used 16 vCPU-minutes."]}}